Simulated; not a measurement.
{"formula": "Mn2Co2RhPtAl2", "space_group": "P-4m2", "property": "Bader charges", "method": {"name": "r²SCAN, with Bader's analysis of the density", "program": "our DFT code", "known_error": "In our tests on over 100 crystals, our DFT code's and VASP's mean charges of an element differed by 0.01 e in the median, and by about 0.3 e at most, in perchlorates, where our DFT code's match a calculation with all the electrons."}, "notes": ["Sites are numbered by element in the order of the structure's list, and are given only where an element's atoms differ by 0.05 e or more.", "A Bader charge is not an oxidation state: in a salt it's usually smaller, and in an alloy it also counts how the atoms share the space.", "Our own script averages the atoms' charges, and gives any maximum of the density on a bond between two like atoms of a non-metal or metalloid to those atoms.", "Electrons between the atoms, as in an electride, count as an atom's unless the density has a maximum there.", "The values leave out spin–orbit coupling.", "The remaining notes are on the crystal's structure and ground state.", "r²SCAN puts the magnetic metals Cr, Fe and Co too low in energy beside many of their compounds, so one that has been made can seem unstable, most of all where that element is among its competing phases.", "r²SCAN can give a metal moments that are too large, or that the real one lacks, and can choose the wrong order."], "structure": {"cell": {"a": 4.177, "c": 5.913}, "sites": [["Mn", "2g", 0, 0.5, 0.2453], ["Co", "1a", 0, 0, 0], ["Co", "1c", 0.5, 0.5, 0.5], ["Rh", "1b", 0.5, 0.5, 0], ["Pt", "1d", 0, 0, 0.5], ["Al", "2g", 0, 0.5, 0.7547]], "relaxed_in": "r²SCAN", "starting_structure": "a calculated one from the Open Quantum Materials Database"}, "values": {"mean_charges_e": {"Mn": 0.72, "Co": -0.54, "Rh": -1.97, "Pt": -2.29, "Al": 1.95}, "charges_of_unlike_sites_e": {"Co1": -0.62, "Co2": -0.47}, "mean_basin_volumes_Å3": {"Mn": 10.2, "Co": 13.8, "Rh": 20.9, "Pt": 23.2, "Al": 5.6}}, "ground_state": {"method": "r²SCAN", "program": "our DFT code", "energy_above_hull_meV_per_atom": 49, "magnetic_order": "ferromagnetic"}, "run_times": {"this_property": ["Our DFT code, r²SCAN single point with Bader charges (8 atoms, 864 k-points, spin-polarised): 1.8 min on 4 vCPUs (AMD EPYC)."]}}